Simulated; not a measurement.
{"formula": "KNaPdTe2", "space_group": "Cmc2_1", "property": "orbital make-up of the electronic states", "method": {"name": "r²SCAN+rVV10, with Löwdin's projections of the states", "program": "our DFT code", "known_error": "In our tests on 61 crystals, our DFT code and VASP agreed within 0.05 eV on a centre and 1 point on a share nine times in ten, but another choice of orbitals often changes a share by 10 to 60% of itself, and typically moves a centre by 0.1 eV, or by 0.3 for an early metal's d and 0.7 for a metal's p."}, "notes": ["Our DFT code projects the states on free atoms' orbitals, made orthogonal by Löwdin's method, and our own script averages over energy, so counts and shares are approximate.", "A shell's centre is the mean energy of the middle 80% of its filled states, over all its element's atoms, and its marks are the means around their 10% and 90% points. Its count includes its share of the bonds, so a formally empty shell has one too.", "Energies are from the valence-band top, and states are counted down to −12 eV, or −17 for K 3p, Te 5s and Te 5p. A shell may have gaps between its marks, so its centre is a mean and needn't be a level. Weight in a distant band can pull a mark far out, and the centre too.", "The shares of the highest filled and the lowest empty state are means over any states that are degenerate with them. Those within 0.3 eV can differ, since a flatter band nearby can outweigh that state.", "The rest of the states lies in shells that aren't named, such as most elements' outer s, or in no orbital, as between the atoms. Most metals' empty p shells aren't projected on, so their neighbours' counts and shares take in part of that weight.", "These states are calculated without spin–orbit coupling, which would split Te 5p.", "The remaining notes are on the crystal's structure and ground state.", "Without spin–orbit coupling, a narrow gap in r²SCAN+rVV10 of a compound of Sb, Te, Hg or Tl can be too wide as well as too narrow."], "values": {"filled_shells": {"K 3p": {"electrons_per_atom": 6.0, "centre_eV": -13.94, "lower_mark_eV": -14.0, "upper_mark_eV": -13.9}, "Pd 4d": {"electrons_per_atom": 9.3, "centre_eV": -2.43, "lower_mark_eV": -4.0, "upper_mark_eV": -1.0}, "Te 5s": {"electrons_per_atom": 1.8, "centre_eV": -10.65, "lower_mark_eV": -11.3, "upper_mark_eV": -8.7}, "Te 5p": {"electrons_per_atom": 4.7, "centre_eV": -2.06, "lower_mark_eV": -4.1, "upper_mark_eV": -0.5}}, "shares_within_0.3_eV_of_the_valence_band_top_percent": {"Te 5p": 75, "Pd 4d": 22, "the rest": 3}, "shares_within_0.3_eV_of_the_conduction_band_bottom_percent": {"Te 5p": 54, "Pd 4d": 27, "Te 5s": 7, "the rest": 12}, "shares_of_the_highest_filled_state_percent": {"Te 5p": 81, "Pd 4d": 18, "the rest": 1}, "shares_of_the_lowest_empty_state_percent": {"Te 5p": 47, "Pd 4d": 29, "Te 5s": 9, "the rest": 14}}, "structure": {"cell": {"a": 4.004, "b": 12.109, "c": 12.216}, "sites": [["K", "4a", 0, 0.172, 0], ["Na", "4a", 0, 0.4429, 0.2222], ["Pd", "4a", 0, 0.138, 0.3418], ["Te", "4a", 0, 0.2744, 0.7281], ["Te", "4a", 0, 0.4479, 0.956]], "relaxed_in": "r²SCAN+rVV10", "starting_structure": "a calculated one, made by putting other elements into a structure from the Materials Project or the Crystallography Open Database and relaxing it with the learned potential PET-OMat"}, "ground_state": {"method": "r²SCAN+rVV10", "program": "our DFT code", "energy_above_hull_meV_per_atom": 24, "magnetic_order": "none"}, "notes_on_the_results": {"notes": ["The highest energy at which K 3p holds most of the states is −13.82 eV, and the next band begins 2.20 eV above that."]}, "run_times": {"this_property": ["Our DFT code, r²SCAN+rVV10 single point with density of states (10 atoms, 192 k-points, 1,125-point k-mesh for the density of states): 50 s on 16 vCPUs (Intel Xeon)."]}}